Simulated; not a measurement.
{"film": "amorphous In–Ga–Zn oxide (In:Ga:Zn = 1:3:6)", "defect": "one H in an oxygen vacancy", "method": "Plane-wave PAW DFT in VASP 6.6.1, with the potentials In_d, Ga_d_GW, Zn, O and H, at 450 eV, in a periodic amorphous cell of about 72 metal atoms, made self-consistent at the one k-point (¼, ¼, ¼). Each run begins with a rough one in PBEsol, which in a charged cell gives a BRMIX warning, as it starts from neutral atoms. Every run is a single point at a structure that r²SCAN relaxed in our DFT code, in a cell that a learned potential had quenched. A defect's structure is a minimum from a search about one site. It needn't be the lowest there, nor its charge the stable one. The cell has one defect for about 100 O, and a uniform background cancels any charge. Its O are matched to the perfect film's by the least movement, which also names any vacant site, and a distance from the defect is from the nearest of that site and its H. r²SCAN and LAK are meta-GGAs, and HSE06 is a screened hybrid. A quadrupole coupling, as NMR sees it, is C_Q = eQV_zz/h, where V_zz is the largest principal value in size of the electric field gradient at the nucleus, with the atoms at rest and no spin. η is that tensor's asymmetry, from 0 to 1, and near 1 the sign of C_Q means little. Q is 2.85783 for ²H, −25.58 for ¹⁷O, 772 for ¹¹⁵In, 107 for ⁷¹Ga and 122 for ⁶⁷Zn, in mb (Pyykkö, Mol. Phys. 116, 1328, 2018), the last good to 8%. The cores are frozen, so their polarisation is left out. The atoms described are any H, any hydroxyl's O, the nearest metal to any H on metal and, where electrons are trapped, the nearby metal or pair of metals whose spheres gain most s electrons in r²SCAN. Beside an H, those must also match the metals that hold the electrons in our DFT code. If that leaves no O or no metal, the most changed one is added, which is that within 4 Å whose 1s level the defect moves most, up or down. In, Ga and Zn count as bonded to O within 2.65, 2.35 and 2.5 Å, and to H within 2.45, 2.2 and 2.25, and H to O within 1.3.", "film's_making": "The film is modelled by 8 cubic, periodic and stoichiometric cells of 154 atoms, with no surface and no hydrogen of their own. A learned potential cooled each from a melt, at 10 K/ps from 1,900 to 700 K, at no pressure. r²SCAN relaxed the cells to zero pressure, though a cube keeps a shear stress of about 1 GPa, and aged them: it put a vacancy (neutral, and +2) or a proton at each O, or a hydride beside each metal atom, relaxed, undid that and relaxed again, and kept any form that was over 0.04 eV lower with no O–O or metal–metal bond. A wider search can still find lower ones. A sputtered or ALD film isn't made so, and its structure may differ.", "known_errors": "Against PySCF's r²SCAN with all electrons in 11 small molecules, the gradients at In, Ga and Zn were on average 10 to 12% too small with the usual potentials, and 2 to 4% with semicore ones, which free the next s and p shells. With either they were about 4% too small at O, and 3% too large at H. In four cells of amorphous InGaZnO₄, semicore potentials raised In's by 10%, Ga's by 9% and Zn's by 4%. No value here is corrected for that. In five defects' cells with the usual potentials, a cutoff of 600 eV or four k-points moved an element's in r²SCAN by under 1% on average. No larger cell was tried, and no second code has repeated a film.", "lab_check": "Against seven measured couplings of Zn, Ga and O in crystalline oxides and hydroxides, r²SCAN's median miss was 20%, which misses our bar of 15%, LAK's 20% and HSE06's 18%. r²SCAN's were 20 to 26% too small at three Ga, 43% at the one Zn, and up to 17% too large at three O. With semicore potentials, which we tried afterwards, its median miss was 18%. We found none at In or H, or in a film.", "series": "Quadrupole couplings: single H atoms in oxygen vacancies in amorphous In–Ga–Zn oxide (In:Ga:Zn = 1:3:6)", "cell": {"name": "cell 6, site 124", "atoms_with_no_defect": "In7 Ga21 Zn42 O84", "side_Å": 12.43, "film's_density_g/cm³": 5.44}, "charge": "+1", "hydrogen_is": "H on metal", "metals_about_the_vacant_site_in_the_perfect_film": "GaZn2", "atoms_within_4_Å_of_the_defect_or_described_below,_by_their_numbers_in_this_cell,_xyz_in_Å": "the vacant site: 0.01 0.13 -0.26; H 153: 0.00 0.00 0.00; Ga 7: 1.45 -0.87 0.18; Zn 31: -1.54 0.55 0.52; O 114: 2.41 -0.13 -1.28; O 148: -0.13 -2.27 1.51; Ga 21: 2.01 1.61 -1.63; O 99: 2.35 -0.17 1.61; O 132: -2.60 1.23 -0.93; Zn 61: -1.41 1.30 -2.52; O 74: -2.45 -0.96 1.38; O 141: 0.59 1.67 -2.77; O 152: 1.76 2.61 -0.10; O 116: 1.86 -2.57 -0.27; O 77: -1.70 1.88 1.97; Zn 46: 2.36 1.72 1.59; O 117: -1.04 -0.45 -3.39; Zn 49: -1.22 -1.34 2.84; Zn 51: -2.04 -2.74 0.71; O 147: -1.62 -3.05 -1.20; Zn 40: 0.25 -3.64 -0.43; Ga 14: -0.44 1.63 3.27; Zn 50: 0.77 0.10 -3.95; O 138: -0.10 -0.14 3.86; Zn 59: -0.93 -2.44 -3.08; O 92: 1.16 2.38 2.92; Zn 48: 0.32 4.07 0.07; O 110: -0.78 3.82 -1.54", "nuclei": [{"nucleus": "²H of atom 153", "is": "an H on metal", "neighbours_(and_how_many_O_each_metal_has)": "Ga at 1.70 Å (3 O), Zn at 1.72 Å (3 O); nearest O at 2.73 and 2.73 Å", "C_Q_MHz": {"r²SCAN": 0.082, "LAK": 0.084, "HSE06": 0.085}, "η": {"r²SCAN": 0.08, "LAK": 0.08, "HSE06": 0.08}}, {"nucleus": "¹⁷O of atom 114", "is": "the most changed O within 4 Å", "neighbours_(and_how_many_O_each_metal_has)": "Ga at 1.82 Å (4 O), Ga at 1.90 Å (3 O), Zn at 1.97 Å (4 O)", "from_the_defect_Å": 2.62, "in_the_perfect_film": "Ga at 1.82 Å (4 O), Ga at 1.91 Å (4 O), Zn at 1.95 Å (4 O)", "moved_from_there_Å": 0.26, "in_the_perfect_film_in_r²SCAN": {"C_Q_MHz": 4.03, "η": 0.4}, "C_Q_MHz": {"r²SCAN": 4.61, "LAK": 4.24, "HSE06": 4.86}, "η": {"r²SCAN": 0.1, "LAK": 0.11, "HSE06": 0.08}}, {"nucleus": "⁷¹Ga of atom 7", "is": "the nearest metal to an H on metal", "neighbours": "O at 1.82, 1.83 and 1.90 Å; H at 1.70 Å; nearest metal Zn at 3.08 Å", "from_the_defect_Å": 1.7, "in_the_perfect_film": "O at 1.82, 1.82, 1.85 and 1.91 Å; nearest metal Ga at 3.00 Å", "moved_from_there_Å": 0.11, "in_the_perfect_film_in_r²SCAN": {"C_Q_MHz": 18.3, "η": 0.81}, "C_Q_MHz": {"r²SCAN": -18.1, "LAK": -18.2, "HSE06": -19.0}, "η": {"r²SCAN": 0.81, "LAK": 0.82, "HSE06": 0.78}}], "other_atoms_within_4_Å": {"columns": "the atom (and its neighbours), its distance from the defect in Å, C_Q in MHz in the perfect film in r²SCAN, the same here in r²SCAN, LAK and HSE06, and η here in r²SCAN", "rows": ["Zn 31 (3 O and 1 H, was 4 O) 1.72 -11.8 -11.5 -11.6 -11.9 0.83", "O 148 (GaZn3) 2.73 2.87 2.21 2.09 2.28 0.90", "Ga 21 (4 O) 2.85 14.4 12.6 12.6 13.1 0.36", "O 99 (GaZn2) 2.86 -3.16 -3.53 -3.34 -3.70 0.71", "O 132 (Zn4) 2.90 -3.07 -2.80 -2.72 -2.85 0.92", "Zn 61 (4 O) 2.91 20.0 -19.6 -20.0 -20.3 0.70", "O 74 (Zn4) 2.97 -1.26 1.10 1.08 1.07 0.93", "O 141 (GaZn3) 3.00 -2.03 -3.15 -3.01 -3.27 0.94", "O 152 (InGaZn2) 3.04 1.53 1.58 1.48 1.62 0.40", "O 116 (GaZn2) 3.19 4.88 5.16 4.91 5.27 0.29", "O 77 (InGaZn) 3.21 4.78 4.90 4.55 5.14 0.71", "Zn 46 (4 O) 3.32 19.4 18.0 18.2 18.4 0.30", "O 117 (Zn4) 3.35 -1.71 -3.19 -3.08 -3.22 0.90", "Zn 49 (4 O) 3.37 15.4 15.1 15.3 -15.5 1.00", "Zn 51 (4 O) 3.49 21.3 24.4 24.9 24.8 0.59", "O 147 (GaZn3) 3.65 5.78 5.54 5.16 5.77 0.53", "Zn 40 (5 O) 3.68 18.0 17.7 18.1 18.1 0.76", "Ga 14 (4 O) 3.68 16.4 16.7 16.7 17.4 0.71", "Zn 50 (4 O) 3.77 -15.6 -18.5 -18.9 -19.6 0.31", "O 138 (Ga2Zn2) 3.87 -2.65 -2.52 -2.43 -2.65 0.57", "Zn 59 (4 O) 3.93 -25.2 -24.4 -24.6 -25.5 0.73", "O 92 (GaZn2) 3.94 -4.17 -4.15 -3.91 -4.33 0.92", "Zn 48 (4 O) 3.96 47.2 46.5 47.6 46.5 0.29", "O 110 (Zn4) 3.98 2.56 2.83 2.80 2.82 0.79"]}, "run_times": ["r²SCAN ground state, with core levels and field gradients, in VASP, 2 runs (154 atoms): 434 to 479 s each on 16 vCPUs (Intel Xeon).", "LAK ground state, with core levels and field gradients, in VASP (154 atoms): 483 s on 16 vCPUs (Intel Xeon).", "HSE06 ground state, with core levels and field gradients, in VASP (154 atoms): 2,555 s on 16 vCPUs (Intel Xeon)."]}